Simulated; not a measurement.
{"formula": "Pd2Pt9In", "space_group": "P4/mmm", "property": "relaxed structure and formation energy", "method": {"name": "r²SCAN", "program": "our DFT code", "known_error": "On alloys and other crystals with few anions or none in our tests, it missed measured formation enthalpies by 0.05 eV per atom and volumes by 1.5% on average. Its competing phases and elements may have used any of our builds. Put on one zero, their energies agreed within 0.13 meV per atom in nine of ten, but about one magnetic run in fifty ended in another state."}, "notes": ["A learned potential took the relaxation's first steps, and DFT finished it. No distortion of lower symmetry was looked for, except any that an order of spins or orbitals brings, so the crystal may be unstable against one.", "The values with spin–orbit coupling rest on a further run, with no atom moved. All the others leave it out. In our tests on six compounds, our DFT code and VASP differed by 0.01 eV per atom on average in the coupling's effect on the formation energy.", "The hull is built from a list of measured and predicted phases of these elements, in the same method. Most of those were relaxed by a learned potential and then loosely by DFT, which in a few left the potential's cell as it was.", "In our tests the cohesive energies of 22 transition metals missed by 0.4 eV per atom on average, and a compound carries its elements' errors in proportion.", "The states at the Fermi level are averaged over about 0.1 eV.", "A label such as Pt1 counts that element's sites, in the structure's order.", "The formation energy is relative to fcc Pd (ferromagnetic in r²SCAN, unlike the real metal; the moments lower that metal by about 10 meV per Pd atom), fcc Pt and tetragonal In.", "Our list of phases has no other structure of this formula, so none was compared."], "structure": {"cell": {"a": 3.954, "c": 11.891}, "sites": [["Pd", "2g", 0, 0, 0.3369], ["Pt", "1c", 0.5, 0.5, 0], ["Pt", "2e", 0, 0.5, 0.5], ["Pt", "2h", 0.5, 0.5, 0.3346], ["Pt", "4i", 0, 0.5, 0.1705], ["In", "1a", 0, 0, 0]], "relaxed_in": "r²SCAN", "before_relaxation": {"source": "a calculated one from the Alexandria database", "space_group": "P4/mmm", "cell": {"a": 3.982, "c": 12.029}, "sites": [["Pd", "2g", 0, 0, 0.3365], ["Pt", "1c", 0.5, 0.5, 0], ["Pt", "2e", 0, 0.5, 0.5], ["Pt", "2h", 0.5, 0.5, 0.3348], ["Pt", "4i", 0, 0.5, 0.1708], ["In", "1a", 0, 0, 0]]}}, "values": {"formation_energy_eV_per_atom": -0.165, "energy_above_hull_meV_per_atom": 8, "cohesive_energy_eV_per_atom": 5.31, "band_gap_eV": 0.0, "states_at_fermi_level_per_eV_per_atom": 1.36, "unenhanced_sommerfeld_coefficient_mJ_per_K2_per_mol_of_atoms": 3.21, "density_g_per_cm3": 18.61, "volume_Å3_per_atom": 15.49, "magnetic_order": "none", "formation_energy_with_spin_orbit_eV_per_atom": -0.153, "band_gap_with_spin_orbit_eV": 0.0, "states_at_fermi_level_with_spin_orbit_per_eV_per_atom": 1.3, "dimensions_of_bonding": 3, "is_polar": false, "nearest_neighbours_Å": {"Pd–Pt": 2.77, "Pt–Pt": 2.78, "Pt–In": 2.8}, "neighbours": {"Pd": "12 Pt (4 at 2.77 and 8 at 2.80 Å) [cuboctahedron]", "Pt1": "4 In at 2.80 Å and 8 Pt at 2.83 Å [cuboctahedron]", "Pt2": "4 Pd at 2.77 Å and 8 Pt (4 at 2.79 and 4 at 2.80 Å) [cuboctahedron]", "Pt3": "8 Pt (4 at 2.78 and 4 at 2.79 Å) and 4 Pd at 2.80 Å [cuboctahedron]", "Pt4": "8 Pt (2 at 2.78, 4 at 2.80 and 2 at 2.83 Å), 2 Pd at 2.80 Å and 2 In at 2.83 Å [cuboctahedron]", "In": "12 Pt (4 at 2.80 and 8 at 2.83 Å) [cuboctahedron]"}, "shortest_distances_of_other_pairs_Å": {"Pd–Pd": 3.88, "In–In": 3.95}, "lowest_mixture_of_other_formulas": [{"formula": "Pd2Pt6In", "space_group": "P4_2/mnm", "share_of_atoms": 0.75, "formation_energy_eV_per_atom": -0.23, "structure_is_by_analogy": true}, {"formula": "Pt", "share_of_atoms": 0.25}], "energy_above_that_mixture_meV_per_atom": 8}, "notes_on_the_results": {"notes": ["The relaxed crystal is itself among the listed phases, one from Alexandria.", "No lower state came from starting with parallel or opposed spins. The first, coarse run had moments, which died in the relaxation."]}, "run_times": {"relaxation_and_ground_state": ["The learned potential PET-MAD, first guess at the structure, which DFT may not use (12 atoms): 18 s on 4 vCPUs (AMD EPYC).", "Our DFT code, r²SCAN single point, 17 runs (12 atoms): from 10 s (243 k-points, light settings) to 53 s (243 k-points, spin-polarised, light settings) on 4 vCPUs, summing to 7.2 min.", "Our DFT code, r²SCAN single point, 5 runs (spin-polarised, light settings): from 14 s (12 atoms, 243 k-points) to 34 s (24 atoms, 100 k-points) on 16 vCPUs (AMD EPYC), summing to 94 s.", "Our DFT code, r²SCAN relaxation, 3 runs (12 atoms): from 12 s (486 k-points, 4 steps) to 25 s (196 k-points, spin-polarised, 5 steps) on 16 vCPUs (AMD EPYC), summing to 57 s.", "Our DFT code, r²SCAN single point with band energies (12 atoms, 256 k-points, bands at 126 k-points): 13 s on 16 vCPUs (AMD EPYC).", "Our DFT code, r²SCAN single point with density of states (12 atoms, 128 k-points, 1,024-point k-mesh for the density of states): 10 s on 16 vCPUs (AMD EPYC).", "Our DFT code, r²SCAN+SOC single point with density of states (12 atoms, 128 k-points, 1,024-point k-mesh for the density of states): 27 s on 16 vCPUs (AMD EPYC).", "Together these used 84 vCPU-minutes."]}}